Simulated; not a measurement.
{"formula": "VNiIr6", "space_group": "Fmmm", "property": "Mössbauer parameters", "of": {"nucleus": "193Ir"}, "method": {"name": "r²SCAN", "program": "dft", "known_error": "These runs use's own PAW data, which differ from the ground state's."}, "notes": ["Spin–orbit coupling is left out, which can move the gradients at and beside Ir. In our tests it moved some heavy elements' by next to nothing, and Bi's in Bi₂Se₃ by over half."], "structure": {"cell": {"a": 5.403, "b": 7.502, "c": 10.756}, "sites": [["V", "4a", 0, 0, 0], ["Ni", "4b", 0, 0, 0.5], ["Ir", "8i", 0, 0, 0.2528], ["Ir", "16j", 0.25, 0.25, 0.122]], "relaxed_in": "r²SCAN", "starting_structure": "a calculated one from the Alexandria database"}, "values": {"sites": {"Ir1": {"isomer_shift_mm_per_s": 0.37, "quadrupole_splitting_mm_per_s": -0.43, "Vzz_1e21_V_per_m2": -2.64, "asymmetry": 0.54, "Vzz_axis": "along c (along its bonds to Ni and V)"}, "Ir2": {"isomer_shift_mm_per_s": 0.53, "quadrupole_splitting_mm_per_s": 1.13, "Vzz_1e21_V_per_m2": 7.32, "asymmetry": 0.09, "Vzz_axis": "at 90° to its shortest bond (to Ir)"}}, "mean_isomer_shift_mm_per_s": 0.48}, "ground_state": {"method": "r²SCAN", "program": "dft", "energy_above_hull_meV_per_atom": 90, "magnetic_order": "none"}, "notes_on_the_results": {"notes": ["The parameters are for atoms at rest. Velocities are for the γ ray of 73 keV. The splitting has the sign of eQVzz, for the ground level's tabulated quadrupole moment Q of +751 mb (Stone, IAEA, INDC(NDS)-0833, 2021). A site's number counts its element's sites in the structure's order.", "By Löwdin's projections in the DFT code, Ir1's d orbitals hold 7.86 electrons, and dxy + dx²−y² − (dxz + dyz)/2 − dz² is −0.11, with z along the axis of Vzz; Ir2's d orbitals hold 7.90 electrons, and dxy + dx²−y² − (dxz + dyz)/2 − dz² is +0.02, with z along the axis of Vzz. These counts move charge from anions to cations, so they compare only between sites with like neighbours, and to about 0.03 electron. A positive imbalance makes Vzz more positive, but uneven p orbitals, which aren't counted, often outweigh it.", "The isomer shift is against Ir metal, from the density at the nucleus by a straight line that is fitted to the measured shifts of 7 sites. So few sites make the known error itself unsure, and five of them are complex ions, which we calculated in salts of our own choice."]}, "run_times": {"this_property": ["r²SCAN single point with electric field gradients (8 atoms, 3,888 k-points): 60 s on 4 vCPUs (AMD EPYC).", "r²SCAN single point with electric field gradients on a coarser k-mesh as a check (8 atoms, 1,728 k-points): 1.8 min on 4 vCPUs (Intel Xeon).", "r²SCAN single point (8 atoms, 972 k-points): 93 s on 4 vCPUs (Intel Xeon).", "Together these used 17 vCPU-minutes."]}}